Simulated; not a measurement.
{"formula": "EuSn2I6", "space_group": "R-3m", "property": "Mössbauer parameters", "of": {"nucleus": "151Eu"}, "method": {"name": "r²SCAN+rVV10", "program": "dft", "known_error": "In our tests its isomer shifts missed 26 measured ones by 1.3 mm/s on average, of a range of 14."}, "notes": ["The parameters are for atoms at rest. Velocities are for the γ ray of 21.54 keV. The coupling is eQVzz, for the ground level's tabulated quadrupole moment Q of +903 mb (Stone, IAEA, INDC(NDS)-0833, 2021).", "The isomer shift is against EuF₃, from the density at the nucleus by a straight line that is fitted to the measured shifts of 26 sites. It spreads the shifts of Eu(II) about half as widely again as they are measured. For Eu(III) it has held only in oxides and a fluoride. Beside Cl and Br, r²SCAN left that ion partly divalent, and its shift 4 mm/s too low. We haven't compared this nucleus's calculated couplings with measured ones.", "Spin–orbit coupling is left out, which can move the gradients at and beside Eu, Sn and I. In our tests it moved some heavy elements' by next to nothing, and Bi's in Bi₂Se₃ by over half.", "The gradients are those of the magnetic state, whose order, uneven filling of the orbitals or slight distortion can give a site a gradient or an asymmetry that the structure's symmetry forbids.", "The remaining notes are on the crystal's structure and ground state.", "r²SCAN can make the volume of a compound of divalent Eu 5% too small.", "r²SCAN puts europium's filled 4f states too high, so the real gap may be much wider than r²SCAN's.", "The ground state's two gaps alone don't show whether spin–orbit coupling has inverted the bands.", "With spin–orbit coupling a gap in r²SCAN+rVV10 is usually too narrow, unless the bands are inverted, so it needn't be nearer the real one than the gap without.", "r²SCAN+rVV10 can choose the wrong magnetic order, or give one to a crystal that really has none."], "caution": "The crystal's structure or ground state is in some doubt; see the notes after the results.", "structure": {"cell": {"a": 4.53, "c": 63.237}, "sites": [["Eu", "3a", 0, 0, 0], ["Sn", "6c", 0, 0, 0.445], ["I", "6c", 0, 0, 0.0827], ["I", "6c", 0, 0, 0.1927], ["I", "6c", 0, 0, 0.3037]], "relaxed_in": "r²SCAN+rVV10", "starting_structure": "a calculated one, made by putting other elements into a structure from the Materials Project or the Crystallography Open Database and relaxing it with the learned potential PET-OMat"}, "values": {"sites": {"Eu": {"isomer_shift_mm_per_s": -13.0, "quadrupole_coupling_mm_per_s": -0.45, "Vzz_1e21_V_per_m2": -0.36, "asymmetry": 0, "Vzz_axis": "along c"}}}, "ground_state": {"method": "r²SCAN+rVV10", "program": "dft", "energy_above_hull_meV_per_atom": 6, "magnetic_order": "ferromagnetic", "kind_of_order_is_decided_in_this_method": false}, "notes_on_the_results": {"notes": ["No hyperfine field is given, since in our tests at Eu and Gd its contact part was 3 to 8 times the whole measured field.", "The remaining notes are on the crystal's structure and ground state.", "The magnetic order is undecided, since the lowest states are too close to rank with confidence."]}, "run_times": {"this_property": ["r²SCAN+rVV10 single point with electric field gradients (9 atoms, 128 k-points, spin-polarised): 23 s on 16 vCPUs (AMD EPYC)."]}}